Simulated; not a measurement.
{"formula": "Tl2MoO4", "space_group": "C2", "property": "piezoelectric response", "method": {"name": "r²SCAN, from the Berry phases and stresses of strained cells, the Born charges and the vibrations at Γ, at 0 K", "program": "dft", "known_error": "In our tests of r²SCAN on three crystals like wurtzite, d₃₃ was 2 to 20% from the measured one, and a soft crystal's coefficients, or those whose electrons' and atoms' parts largely cancel, can be much further off."}, "notes": ["The coefficients are the independent ones of one domain, in Voigt's notation, with x along a and y in the plane of a and b. e is for a held strain, and d for a free crystal. Both change sign in the inverted crystal.", "The values leave out spin–orbit coupling.", "The remaining notes are on the crystal's structure and ground state.", "In a wide-gap oxide of Ti, V, Nb, Ta, Mo or W, the gap in r²SCAN is typically 0 to 15% below the measured edge of absorption, by our tests.", "With spin–orbit coupling a gap in r²SCAN is usually too narrow, so it needn't be nearer the real one than the gap without."], "caution": "Some of these results are doubtful; see the notes after them.", "values": {"largest_longitudinal_e_C_per_m2": 0.41, "largest_longitudinal_d_pC_per_N": 15.1, "largest_shear_d_pC_per_N": 23.5, "size_of_hydrostatic_d_pC_per_N": 12.7, "largest_longitudinal_g_mV_m_per_N": 93.9, "largest_thickness_coupling_k2_percent": 2.9, "largest_shear_thickness_coupling_k2_percent": 2.7, "largest_clamped_film_e31f_C_per_m2": null, "largest_harvesting_figure_GPa": null, "e_C_per_m2": {"e14": -0.1, "e16": -0.16, "e21": -0.31, "e22": -0.36, "e23": -0.09, "e25": -0.21, "e34": 0.12, "e36": -0.06}, "d_pC_per_N": null, "elastic_constants_GPa": {"C11": 36.9, "C12": 18.7, "C13": 14.2, "C22": 37.4, "C23": 12.2, "C33": 40.6, "C44": 10.9, "C55": 10.5, "C66": 8.7, "C15": -1.3, "C25": -1.0, "C35": -3.4, "C46": -1.9}}, "structure": {"cell": {"a": 10.454, "b": 6.498, "c": 8.046, "beta": 91.41}, "sites": [["Tl", "2a", 0, 0, 0], ["Tl", "2b", 0, 0.0422, 0.5], ["Tl", "4c", 0.164, 0.4974, 0.8183], ["Mo", "4c", 0.1609, 0.5194, 0.3075], ["O", "4c", 0.0506, 0.7259, 0.3024], ["O", "4c", 0.0841, 0.3151, 0.1973], ["O", "4c", 0.1981, 0.4369, 0.5125], ["O", "4c", 0.1973, 0.0928, 0.7943]], "relaxed_in": "r²SCAN", "starting_structure": "a calculated one from the Materials Project"}, "ground_state": {"method": "r²SCAN", "program": "dft", "energy_above_hull_meV_per_atom": 0, "magnetic_order": "none"}, "notes_on_the_results": {"notes": ["Strain coefficients, for a free crystal, as calculated but too unsure to count: d₁₄ = −12.5, d₁₆ = −21.2, d₂₁ = −5.2, d₂₂ = −7.6, d₂₃ = 0.1, d₂₅ = −21.2, d₃₄ = 10.4 and d₃₆ = −5.0 pC/N.", "The longitudinal e is largest in size along (x, y, z) = (0.57, 0.79, 0.23), at −0.41 C/m². Of that, −0.06 comes from the electrons with the atoms held, and −0.35 from the atoms' shifts.", "A plate's most nearly longitudinal thickness vibration has a coupling k² of up to 2.9%, with the plate's normal along (x, y, z) = (0.58, 0.77, 0.26). Along it, the static permittivity with the cell held is 17.4, and the stiffness against stretching is 34 GPa. A shear thickness vibration's k² is up to 2.7%, with the normal along (x, y, z) = (−0.69, −0.69, 0.22). Its motion is along (x, y, z) = (0.04, 0.33, 0.94), with an e of 0.22 C/m² in size and a stiffness at zero field of 11.2 GPa. The static permittivity along that normal is 17.4.", "A clamped film's transverse coefficient e₃₁,f is too unsure to count as a result, since a small error in the forces would change it by more than a quarter.", "The strain coefficients d are too unsure to count one by one, since together they would change by more than a quarter with C₁₁, C₂₂, … C₆₆ each 1 GPa stiffer and the vibrations stiffer by their likely error. Most of that change comes from the vibrations, the lowest of which is at 19 cm⁻¹. The largest longitudinal d is less sensitive, and is 15.1 pC/N in size, with the field along (x, y, z) = (0.68, 0.68, 0.30). A plate's largest voltage coefficient g is less sensitive, and is 93.9 mV m/N in size, with the field along (x, y, z) = (0.71, 0.66, 0.25). The largest shear coefficient is less sensitive, and is 23.5 pC/N in size, with the field along (x, y, z) = (0.97, 0.00, 0.25). The hydrostatic coefficient, which is the polarisation that an equal pressure on all sides gives, is less sensitive, and is 12.7 pC/N in size. For a field along the polar axis, in whichever sense gives the larger result, the least of the three principal strain coefficients is −8.4 pC/N.", "Those oversensitive figures came out as follows: e₃₁,f 0.33 C/m² and e₃₁,f²/ε 0.6 GPa.", "The lowest vibration at Γ, at 19 cm⁻¹, is too near zero to tell whether the crystal would distort."]}, "run_times": {"this_property": ["r²SCAN DFPT Γ-point phonons, permittivity and Born charges with their ground state (14 atoms, 36 k-points, further k-points of its own for the field's response): 57 s on 16 vCPUs (Intel Xeon).", "r²SCAN DFPT Γ-point phonons with their ground state (14 atoms, 144 k-points): 89 s on 16 vCPUs (Intel Xeon).", "r²SCAN single point with Berry-phase polarisation, 9 runs (14 atoms, 48 k-points): 17 to 24 s each on 4 vCPUs, summing to 3.2 min.", "Together these used 52 vCPU-minutes."]}}